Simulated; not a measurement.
{"formula": "K2HBr", "space_group": "Pnma", "property": "spin–orbit splittings at the band edges", "method": {"name": "r²SCAN with spin–orbit coupling", "program": "dft", "known_error": "In our tests on 11 semiconductors with no atom heavier than tellurium, r²SCAN's split-off energies were typically 5% under the measured ones (in Carrier and Wei, arXiv:cond-mat/0403409), while its gaps are usually too narrow, and its spin splittings have had only one test against measurement (Sakano et al., arXiv:1205.3005)."}, "notes": ["The bands, and so the gap, were made self-consistent with spin–orbit coupling, with no atom moved.", "The crystal has an inversion, which with time reversal keeps every level twofold, so no band's spins are split.", "Coordinates of k are in the reciprocal axes of the conventional cell.", "The remaining notes are on the crystal's structure and ground state.", "The gap in r²SCAN+rVV10 is typically 20 to 30% too narrow, by our tests."], "values": {"r²SCAN_gap_without_the_coupling_eV": 4.13, "r²SCAN_gap_with_the_coupling_eV": 4.13, "valence_top_at": "near k = (0, 0.42, 0)", "conduction_bottom_at": "near k = (0.42, 0, 0)", "valence_spin_splitting_meV": 0, "valence_spin_splitting_coefficient_α_eV_Å": 0, "conduction_spin_splitting_meV": 0, "conduction_spin_splitting_coefficient_α_eV_Å": 0}, "structure": {"cell": {"a": 7.403, "b": 4.379, "c": 14.198}, "sites": [["K", "4c", 0.1499, 0.25, 0.2473], ["K", "4c", 0.2116, 0.25, 0.5158], ["H", "4c", 0.4119, 0.25, 0.1093], ["Br", "4c", 0.1006, 0.25, 0.8648]], "relaxed_in": "r²SCAN+rVV10", "starting_structure": "a calculated one from the Alexandria database"}, "ground_state": {"method": "r²SCAN+rVV10", "program": "dft", "energy_above_hull_meV_per_atom": 19, "magnetic_order": "none"}, "notes_on_the_results": {"notes": ["Without the coupling, neither edge is a threefold level that lies clear of the other bands, so no split-off energy is given."]}, "run_times": {"this_property": ["r²SCAN single point, 2 runs (16 atoms): 9 s (24 k-points) and 12 s (84 k-points) on 4 vCPUs (Intel Xeon).", "r²SCAN single point with band energies (16 atoms, 24 k-points, bands at 46 k-points): 17 s on 16 vCPUs (Intel Xeon).", "r²SCAN single point with band energies, 2 runs (16 atoms, 24 k-points): 11 s (bands at 14 k-points) and 16 s (bands at 16 k-points) on 4 vCPUs (Intel Xeon).", "r²SCAN+SOC single point with band energies (16 atoms, 24 k-points, with a search for the band edges over many further k-points): 14 s on 16 vCPUs (Intel Xeon).", "Together these used 11 vCPU-minutes."]}}